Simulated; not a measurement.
{"series": "Ru adatoms at steps of Ti", "what_changes": "the step", "about": "These values are gathered from the members' own records, and the series may have further members that aren't given here. A pair of members is compared in the methods that have both. The methods disagree on it if two put it in opposite orders, each by more than any stated margin, and it's otherwise too close to tell if one is within that margin. Signs are counted likewise. A percentage is null where the mean size is within the margin. Agreement between methods doesn't show that they're right.", "quantities": [{"quantity": "barrier for hopping along the step's foot, in eV", "methods_and_checks": ["Plane-wave PAW in the DFT code. Sites and paths were searched on a learned potential that was corrected to each member's first method, and were converged in every semilocal one, while any hybrid's values are single points. The steps lie only four to six rows apart, and wider terraces weren't tried. That, the slab's thinness and its k-mesh can each move a small value by a large part of itself. A barrier for hopping is the highest saddle on the lowest route that was found from the adatom's lowest site to a copy of it, less that site's energy. Against 5 measured barriers along steps, r²SCAN+rVV10's median error is 35% (0.27 eV), and against 10 measured Ehrlich–Schwoebel barriers it is 0.15 eV (120% of their mean size), with 0.68 eV the worst. PBEsol's are 39% and 136%, and RPBE's 30% and 98%. Always guessing the median measured value would err by 18% and 0.05 eV (44%), so both miss our marks. It was noticed afterwards that one measured descent probably counts from a trap at the step's brink. Counted so, r²SCAN+rVV10's median error falls to 0.10 eV (85%), which still misses. Real steps have kinks, at which descent can be easier."], "members": [{"member": "a B step (with a triangular microfacet) of Ti(0001)", "note": "Its own record lists a doubt.", "PBEsol": 0.264, "r²SCAN+rVV10": 0.259, "RPBE": 0.163}, {"member": "an A step (with a square microfacet) of Ti(0001)", "note": "Its own record lists a doubt.", "PBEsol": 0.44, "r²SCAN+rVV10": 0.686, "RPBE": 0.502}], "agreement": {"margin": 0.02, "all methods": {"on_each_member's_sign": {"agree": 2, "disagree": 0}, "on_each_pair's_order": {"agree": 1, "disagree": 0}}, "r²SCAN+rVV10 against PBEsol": {"on_each_member's_sign": {"agree": 2, "disagree": 0}, "on_each_pair's_order": {"agree": 1, "disagree": 0}, "mean_difference": 0.121, "mean_absolute_difference_as_percent_of_the_mean_size": 35.7, "mean_absolute_difference_in_changes_between_members_as_percent_of_their_mean_size": 142.6}, "RPBE against PBEsol": {"on_each_member's_sign": {"agree": 2, "disagree": 0}, "on_each_pair's_order": {"agree": 1, "disagree": 0}, "mean_difference": -0.0195, "mean_absolute_difference_as_percent_of_the_mean_size": 23.2, "mean_absolute_difference_in_changes_between_members_as_percent_of_their_mean_size": 92.6}}}, {"quantity": "Ehrlich–Schwoebel barrier, by exchange, in eV", "methods_and_checks": ["Plane-wave PAW in the DFT code. Sites and paths were searched on a learned potential that was corrected to each member's first method, and were converged in every semilocal one, while any hybrid's values are single points. The steps lie only four to six rows apart, and wider terraces weren't tried. That, the slab's thinness and its k-mesh can each move a small value by a large part of itself. An Ehrlich–Schwoebel barrier is the descent's saddle less that of the terrace's hop. Against 5 measured barriers along steps, r²SCAN+rVV10's median error is 35% (0.27 eV), and against 10 measured Ehrlich–Schwoebel barriers it is 0.15 eV (120% of their mean size), with 0.68 eV the worst. PBEsol's are 39% and 136%, and RPBE's 30% and 98%. Always guessing the median measured value would err by 18% and 0.05 eV (44%), so both miss our marks. It was noticed afterwards that one measured descent probably counts from a trap at the step's brink. Counted so, r²SCAN+rVV10's median error falls to 0.10 eV (85%), which still misses. Real steps have kinks, at which descent can be easier."], "members": [{"member": "a B step (with a triangular microfacet) of Ti(0001)", "note": "Its own record lists a doubt.", "PBEsol": -0.045, "RPBE": -0.034}, {"member": "an A step (with a square microfacet) of Ti(0001)", "note": "Its own record lists a doubt.", "PBEsol": -0.123, "r²SCAN+rVV10": -0.223, "RPBE": -0.132}], "agreement": {"margin": 0.02, "all methods": {"on_each_member's_sign": {"agree": 2, "disagree": 0}, "on_each_pair's_order": {"agree": 1, "disagree": 0}}, "RPBE against PBEsol": {"on_each_member's_sign": {"agree": 2, "disagree": 0}, "on_each_pair's_order": {"agree": 1, "disagree": 0}, "mean_difference": 0.001, "mean_absolute_difference_as_percent_of_the_mean_size": 11.9, "mean_absolute_difference_in_changes_between_members_as_percent_of_their_mean_size": 25.6}}}, {"quantity": "energy at the step's foot, from the terrace, in eV", "methods_and_checks": ["Plane-wave PAW in the DFT code. Sites and paths were searched on a learned potential that was corrected to each member's first method, and were converged in every semilocal one, while any hybrid's values are single points. The steps lie only four to six rows apart, and wider terraces weren't tried. That, the slab's thinness and its k-mesh can each move a small value by a large part of itself. It is negative where the step's foot binds the adatom more strongly than the terrace does. It wasn't checked against measurements."], "members": [{"member": "a B step (with a triangular microfacet) of Ti(0001)", "note": "Its own record lists a doubt.", "PBEsol": -0.705, "RPBE": -0.559}, {"member": "an A step (with a square microfacet) of Ti(0001)", "note": "Its own record lists a doubt.", "PBEsol": -0.671, "RPBE": -0.688}], "agreement": {"margin": 0.02, "RPBE against PBEsol": {"on_each_member's_sign": {"agree": 2, "disagree": 0}, "on_each_pair's_order": {"agree": 0, "disagree": 1}, "mean_difference": 0.0645, "mean_absolute_difference_as_percent_of_the_mean_size": 11.8, "mean_absolute_difference_in_changes_between_members_as_percent_of_their_mean_size": 479.4}}}, {"quantity": "adsorption energy at the step's foot, in eV", "methods_and_checks": ["Plane-wave PAW in the DFT code. Sites and paths were searched on a learned potential that was corrected to each member's first method, and were converged in every semilocal one, while any hybrid's values are single points. The steps lie only four to six rows apart, and wider terraces weren't tried. That, the slab's thinness and its k-mesh can each move a small value by a large part of itself. An adsorption energy is from the clean slab and the free atom, and is negative where the atom binds. Against 26 measured adsorption energies of metal atoms, nearly all on metals, r²SCAN+rVV10's median error is 26% (0.53 eV; always guessing the measured median gives 15%), and it binds too strongly in 21. That misses our mark of 10%."], "members": [{"member": "a B step (with a triangular microfacet) of Ti(0001)", "note": "Its own record lists a doubt.", "PBEsol": -8.605, "r²SCAN+rVV10": -7.485, "RPBE": -6.894}, {"member": "an A step (with a square microfacet) of Ti(0001)", "note": "Its own record lists a doubt.", "PBEsol": -8.539, "r²SCAN+rVV10": -7.498, "RPBE": -6.969}], "agreement": {"margin": 0.02, "all methods": {"on_each_member's_sign": {"agree": 2, "disagree": 0}, "on_each_pair's_order": {"agree": 0, "disagree": 1}}, "r²SCAN+rVV10 against PBEsol": {"on_each_member's_sign": {"agree": 2, "disagree": 0}, "on_each_pair's_order": {"agree": 0, "disagree": 0, "too_close_to_tell": 1}, "mean_difference": 1.08, "mean_absolute_difference_as_percent_of_the_mean_size": 12.6, "mean_absolute_difference_in_changes_between_members_as_percent_of_their_mean_size": 119.7}, "RPBE against PBEsol": {"on_each_member's_sign": {"agree": 2, "disagree": 0}, "on_each_pair's_order": {"agree": 0, "disagree": 1}, "mean_difference": 1.64, "mean_absolute_difference_as_percent_of_the_mean_size": 19.1, "mean_absolute_difference_in_changes_between_members_as_percent_of_their_mean_size": 213.6}}}]}